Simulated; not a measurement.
{"formula": "Ag9GaSe6", "space_group": "P2_13", "property": "band gap", "method": {"name": "HSE06, without phonons or spin–orbit coupling", "program": "dft", "known_error": "In our tests on 80 compounds of Cu or Ag, HSE06 missed the measured gap by 0.35 eV on average, and was usually too narrow."}, "structure": {"cell": {"a": 11.186}, "sites": [["Ag", "12b", 0.0175, 0.0224, 0.2187], ["Ag", "12b", 0.0742, 0.8833, 0.6793], ["Ag", "12b", 0.0816, 0.617, 0.7107], ["Ga", "4a", 0.7422, 0.7422, 0.7422], ["Se", "4a", 0.2243, 0.2243, 0.2243], ["Se", "4a", 0.6196, 0.6196, 0.6196], ["Se", "4a", 0.9861, 0.9861, 0.9861], ["Se", "12b", 0.115, 0.1236, 0.6501]], "relaxed_in": "r²SCAN", "starting_structure": "a measured one from the Crystallography Open Database"}, "values": {"band_gap_eV": 0.66, "gap_type": "direct", "valence_top_at": "Γ", "conduction_bottom_at": "Γ", "least_direct_gap_eV": 0.66, "band_gap_with_spin_orbit_eV": null}, "ground_state": {"method": "r²SCAN", "program": "dft", "energy_above_hull_meV_per_atom": 0, "band_gap_eV": 0.23, "magnetic_order": "none"}, "notes_on_the_results": {"notes": ["HSE06 with spin–orbit coupling wasn't run, since it would probably need more memory than a run is given here."]}, "run_times": {"this_property": ["HSE06 single point with band energies, 2 runs (64 atoms, 4 k-points): 1.9 min (bands at 2 k-points) and 2.8 min (bands at 3 k-points) on 32 vCPUs (AMD EPYC).", "HSE06 single point (64 atoms, 4 k-points): 55 s on 32 vCPUs (AMD EPYC).", "r²SCAN+SOC single point with band energies (64 atoms, 3×3×3 k-mesh, with a search for the band edges over many further k-points): 21 min on 16 vCPUs (AMD EPYC).", "Together these used 8.7 vCPU-hours.", "Of these, the runs added for a study of the band edges with spin–orbit coupling (methods run: r²SCAN+SOC) used 5.7 vCPU-hours.", "A calculation may also rest on runs that weren't added for it."]}}